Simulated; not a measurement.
{"formula": "Mg2Rh5PdB2", "space_group": "P4/mbm", "property": "relaxed structure and formation energy", "method": {"name": "r²SCAN", "program": "dft", "known_error": "On alloys and other crystals with few anions or none in our tests, it missed measured formation enthalpies by 0.05 eV per atom and volumes by 1.5% on average. Its competing phases and elements may have used any of our builds. Put on one zero, their energies agreed within 0.13 meV per atom in nine of ten, but about one magnetic run in fifty ended in another state."}, "notes": ["A learned potential took the relaxation's first steps, and DFT finished it. No distortion of lower symmetry was looked for, except any that an order of spins or orbitals brings, so the crystal may be unstable against one.", "The hull is built from a list of measured and predicted phases of these elements, in the same method. Most of those were relaxed by a learned potential and then loosely by DFT, which in a few left the potential's cell as it was.", "In our tests the cohesive energies of 22 transition metals missed by 0.4 eV per atom on average, and a compound carries its elements' errors in proportion.", "The states at the Fermi level are averaged over about 0.1 eV.", "A label such as Rh1 counts that element's sites, in the structure's order.", "Our list of phases has no other structure of this formula, so none was compared."], "values": {"formation_energy_eV_per_atom": -0.457, "energy_above_hull_meV_per_atom": 33, "cohesive_energy_eV_per_atom": 5.17, "band_gap_eV": 0.0, "states_at_fermi_level_per_eV_per_atom": 0.64, "unenhanced_sommerfeld_coefficient_mJ_per_K2_per_mol_of_atoms": 1.52, "density_g_per_cm3": 8.75, "volume_Å3_per_atom": 13.12, "magnetic_order": "none", "dimensions_of_bonding": 3, "is_polar": false, "nearest_neighbours_Å": {"Rh–B": 2.11, "Mg–B": 2.67, "Rh–Pd": 2.67}, "neighbours": {"Mg": "3 B (1 at 2.67 and 2 at 2.92 Å), 10 Rh (2 at 2.80, 4 at 2.83 and 4 at 2.93 Å) and 2 Mg at 2.89 Å", "Rh1": "4 B at 2.21 Å, 6 Rh (4 at 2.71 and 2 at 2.89 Å) and 4 Mg at 2.80 Å", "Rh2": "2 B at 2.11 Å (87° apart), 2 Pd at 2.67 Å, 4 Rh (1 at 2.71, 1 at 2.76 and 2 at 2.89 Å) and 4 Mg (2 at 2.83 and 2 at 2.93 Å)", "Pd": "8 Rh at 2.67 Å and 2 Pd at 2.89 Å", "B": "6 Rh (4 at 2.11 and 2 at 2.21 Å) and 3 Mg (1 at 2.67 and 2 at 2.92 Å)"}, "shortest_distances_of_other_pairs_Å": {"Mg–Pd": 3.51}, "lowest_mixture_of_other_formulas": [{"formula": "Mg2Rh5B3", "space_group": "P4/mbm", "share_of_atoms": 0.433, "formation_energy_eV_per_atom": -0.557, "structure_is_by_analogy": true}, {"formula": "Mg3Rh5B2", "space_group": "P4/mbm", "share_of_atoms": 0.267, "formation_energy_eV_per_atom": -0.598, "structure_is_from": "the Materials Project"}, {"formula": "Mg2Pd6B", "space_group": "Fm-3m", "share_of_atoms": 0.15, "formation_energy_eV_per_atom": -0.598, "structure_is_from": "Alexandria"}, {"formula": "Rh", "share_of_atoms": 0.15}], "energy_above_that_mixture_meV_per_atom": 33}, "structure": {"cell": {"a": 9.532, "c": 2.888}, "sites": [["Mg", "4g", 0.1778, 0.6778, 0], ["Rh", "2c", 0, 0.5, 0.5], ["Rh", "8j", 0.0707, 0.2242, 0.5], ["Pd", "2a", 0, 0, 0], ["B", "4g", 0.3759, 0.8759, 0]], "relaxed_in": "r²SCAN", "before_relaxation": {"source": "a calculated one from the Alexandria database", "space_group": "P4/mbm", "cell": {"a": 9.628, "c": 2.905}, "sites": [["Mg", "4g", 0.1778, 0.6778, 0], ["Rh", "2c", 0, 0.5, 0.5], ["Rh", "8j", 0.0705, 0.2239, 0.5], ["Pd", "2a", 0, 0, 0], ["B", "4g", 0.3761, 0.8761, 0]]}}, "notes_on_the_results": {"notes": ["The formation energy is relative to hcp Mg, fcc Rh, fcc Pd (ferromagnetic in r²SCAN, unlike the real metal; the moments lower that metal by about 10 meV per Pd atom) and α-rhombohedral B.", "No lower state came from starting with parallel or opposed spins."]}, "run_times": {"relaxation_and_ground_state": ["The learned potential PET-MAD, first guess at the structure, which DFT may not use (20 atoms): 15 s on 4 vCPUs (AMD EPYC).", "r²SCAN single point, 7 runs (20 atoms): from 12 s (126 k-points, light settings) to 77 s (126 k-points, spin-polarised, light settings) on 4 vCPUs, summing to 4.7 min.", "r²SCAN single point, 5 runs: from 8 s (20 atoms, 324 k-points) to 37 s (40 atoms, 72 k-points, spin-polarised, light settings) on 16 vCPUs, summing to 1.7 min.", "r²SCAN relaxation (20 atoms, 144 k-points, 5 steps): 11 s on 16 vCPUs (AMD EPYC).", "r²SCAN single point with band energies (20 atoms, 162 k-points, bands at 114 k-points): 10 s on 16 vCPUs (AMD EPYC).", "Together these used 53 vCPU-minutes."]}}